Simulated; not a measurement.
{"material": "amorphous SiO₂/largely crystalline HfO₂ with an oxide layer of 75% Ga and 25% Al", "family": "dipole layers between amorphous silica and largely crystalline hafnia", "design": {"dopant": "Al", "codopant": "Ga", "share": 75}, "added_cations_1e14_per_cm2": {"Al": 1.81, "Ga": 5.44}, "method": "Learned potentials made this structure. NEP89 quenched the two films, and PET-MAD relaxed them, and then, with every mass set to 25 u, melted the middle of the stack at 5000 K, held it at 3200 K for 4.5 ps, cooled it to 1400 K in 9 ps and then to 100 K, and relaxed it. r²SCAN at 500 eV (PAW, Γ point, dipole correction) then relaxed it for up to 12 steps, towards 0.12 eV/Å. Atoms tagged 0 stayed where the potentials put them, and those tagged 2 moved as one body. The undoped stacks' and crystalline oxides' values were calculated beforehand in the DFT code, with the same PAW files. A threshold shift is the vacuum step of a blank, which is the same stack with a layer of HfO₂, less this stack's.", "check_against_measurements": "This method missed its check: for six elements, differences between mean shifts were 0.32 V off, where 0.25 was allowed and predicting no change gives 0.44. That supports a large change's direction, and not its size. The other quantities are unchecked. Measured with Al alone, in other stacks: +40 mV for each 10¹⁴/cm² (Suarez-Segovia et al., IEEE Electron Device Letters), and +0.12 V for 0.56 nm of its oxide (Zheng et al., IEEE Transactions on Electron Devices, 2022). No measured shift was compared for Ga.", "limits": "There is no silicon channel, gate metal or fixed charge, and the layer was put at the interface by hand. The potentials have no explicit long-range electrostatics. PET-MAD's energies favour large dipoles more than r²SCAN's do, so it probably exaggerates differences between layers. The slab's free faces can set its gap. The melt's height is fixed by an assumed volume for each oxide, which the added thickness mostly repeats.", "note": "This is one small glass. Its step scatters from glass to glass by 0.6 to 1.2 V, depending on the layer, so only the mean of many is a prediction. A state's shares are as the DFT code divides it among the atoms, and another division would give other shares.", "zero_of_the_shifts": "The blank only adds HfO₂ to HfO₂, which should shift nothing, yet its vacuum step lies 0.26 ± 0.05 V from that of the stack with no layer, for an unknown cause. So the zero of these shifts is unsure by about that much, and those from the blank were mostly more negative than the measured ones.", "threshold_shift_of_all_cells_V": {"mean": 0.098, "standard_error": 0.073, "cells": 128, "mean_from_the_stack_with_no_layer": 0.363}, "r2SCAN": {"vacuum_step_hafnia_less_silica_eV": -0.413, "slab_gap_eV": 3.671, "highest_filled_state_shares": {"O": 0.95, "Si": 0.0, "Hf": 0.05, "Ga": 0.0, "Al": 0.0}, "lowest_empty_state_shares": {"O": 0.59, "Si": 0.1, "Hf": 0.06, "Ga": 0.23, "Al": 0.01}, "threshold_shift_V": -1.448, "largest_force_left_eV_per_angstrom": 0.112, "dopants": {"Al": {"effective_coordination_number": 3.97, "oxygen_bond_angstrom": 1.775, "share_of_its_oxygens_on_Si": 0.38, "share_of_its_oxygens_on_Hf": 0.5}, "Ga": {"effective_coordination_number": 3.95, "oxygen_bond_angstrom": 1.863, "share_of_its_oxygens_on_Si": 0.43, "share_of_its_oxygens_on_Hf": 0.57}}, "Si_O_Si_bridges": 42, "oxygens_on_one_Si": 12, "O_O_bonds": 0}, "structure_from_the_learned_potentials": {"cell_angstrom": [10.5, 10.5, 28.0], "elements": "O O O O Si O Si O O O O O Si O O Si Si Si O Si Si O O O Si O Si O O Si O O O Si O O O O O Si Si O O Si O O O O O Si Si O O O O O O Si Si O Si O O O Si Si O O Si O O Si O Hf Hf O O O O O O O O O O O O Hf O O Hf Hf O O O Hf Hf O O Hf O Hf Hf O Hf Hf Hf Hf O O Hf O Hf O O O O O O O O O O Hf O O O O Hf Hf Hf Hf O O O O Hf O Hf O O Hf O O Ga Ga O Ga O Ga O O O Al O Ga Al O O O O O O Ga", "tags": "01001111001000010100011011110001001000001110110010001011111100011010110121211222221112211222122211121112112111222212111121112122211212222221211111111111111111111111", "positions_angstrom": [[7.958, 3.794, 7.45], [5.908, 8.378, 9.875], [5.118, 6.359, 5.15], [9.864, 5.05, 5.899], [2.899, 9.695, 9.35], [0.821, 2.854, 9.607], [3.623, 4.236, 10.752], [10.079, 4.62, 12.259], [9.252, 0.925, 7.601], [0.346, 1.408, 5.468], [6.783, 5.122, 11.86], [6.62, 9.999, 7.464], [1.799, 3.466, 8.412], [5.679, 4.941, 7.238], [5.818, 0.955, 5.29], [9.925, 6.21, 12.046], [1.825, 1.175, 6.146], [7.546, 0.98, 11.47], [1.164, 7.209, 6.356], [4.845, 2.131, 5.841], [5.746, 4.946, 5.606], [6.585, 3.862, 9.471], [4.941, 3.372, 11.257], [1.703, 10.051, 6.151], [0.897, 1.407, 10.306], [0.628, 9.392, 12.12], [5.447, 0.825, 13.596], [6.549, 5.194, 14.904], [5.318, 7.782, 7.479], [0.31, 5.913, 6.93], [3.46, 8.271, 5.804], [2.616, 3.815, 11.93], [8.858, 8.914, 8.63], [5.643, 9.071, 8.412], [2.895, 8.607, 10.696], [2.117, 8.838, 8.23], [7.311, 4.863, 5.141], [4.976, 3.59, 5.089], [1.847, 2.175, 7.434], [2.095, 8.552, 6.631], [9.629, 7.556, 9.265], [9.277, 6.839, 13.408], [7.705, 0.465, 9.922], [9.296, 1.217, 5.971], [2.697, 8.554, 13.707], [3.162, 3.8, 9.224], [4.357, 10.012, 8.73], [9.771, 6.56, 7.956], [9.16, 6.708, 10.621], [6.4, 3.652, 7.922], [5.002, 7.804, 5.879], [8.697, 2.614, 5.395], [0.513, 8.176, 9.828], [8.28, 0.032, 5.422], [10.226, 0.393, 9.856], [8.789, 0.396, 12.414], [0.996, 6.812, 11.939], [8.949, 0.033, 8.934], [6.506, 3.744, 11.06], [4.017, 5.807, 10.636], [6.719, 10.214, 5.826], [3.318, 1.574, 5.568], [5.481, 2.404, 7.351], [0.676, 1.486, 11.949], [10.395, 0.229, 12.662], [8.514, 4.124, 5.953], [2.254, 0.557, 9.919], [6.064, 8.851, 5.202], [4.296, 8.37, 13.939], [6.125, 0.555, 12.103], [1.253, 4.799, 7.663], [1.296, 8.213, 11.23], [6.312, 2.473, 21.087], [8.767, 9.646, 18.718], [7.776, 2.471, 22.48], [7.882, 10.263, 16.8], [8.98, 2.953, 14.514], [1.058, 5.974, 21.09], [1.059, 9.478, 21.087], [1.061, 2.477, 21.097], [9.034, 9.487, 20.889], [3.823, 7.727, 22.846], [1.758, 3.506, 14.556], [10.259, 4.921, 15.337], [7.787, 7.83, 18.569], [6.629, 4.219, 22.909], [3.786, 9.488, 20.89], [1.011, 0.753, 17.573], [2.054, 2.44, 17.161], [3.821, 4.225, 22.857], [5.199, 7.722, 21.38], [7.781, 5.97, 22.479], [9.942, 1.991, 16.97], [1.384, 7.726, 22.899], [9.037, 2.474, 20.898], [5.193, 0.724, 21.379], [8.072, 4.384, 15.903], [2.495, 0.578, 18.908], [10.254, 9.577, 17.395], [10.443, 0.726, 21.382], [4.773, 2.21, 17.199], [8.513, 1.167, 15.438], [3.792, 9.481, 18.809], [6.634, 7.721, 22.905], [3.852, 5.795, 18.725], [6.178, 0.871, 17.542], [7.781, 9.475, 22.476], [3.582, 2.535, 18.718], [10.226, 0.83, 19.241], [4.99, 0.724, 19.273], [2.531, 5.974, 22.476], [6.308, 9.473, 21.09], [2.53, 2.475, 22.484], [9.069, 4.225, 22.853], [4.981, 7.722, 19.332], [1.377, 0.724, 22.908], [10.083, 4.16, 19.291], [3.109, 5.471, 16.56], [2.441, 4.325, 18.67], [6.716, 1.063, 14.603], [9.068, 0.723, 22.854], [10.238, 7.808, 19.203], [4.9, 4.164, 19.285], [9.196, 5.966, 18.627], [6.626, 0.724, 22.905], [5.022, 7.424, 12.702], [3.819, 0.726, 22.853], [1.38, 4.228, 22.911], [10.446, 7.726, 21.377], [8.887, 2.557, 18.674], [0.956, 7.931, 17.515], [10.445, 4.223, 21.385], [0.54, 7.759, 15.477], [9.036, 5.976, 20.893], [9.073, 7.728, 22.846], [3.788, 5.971, 20.893], [2.53, 9.478, 22.474], [3.786, 2.478, 20.898], [5.193, 4.22, 21.384], [7.629, 0.924, 19.016], [6.31, 5.969, 21.094], [1.531, 4.33, 16.683], [4.892, 9.854, 13.985], [4.216, 4.87, 14.011], [4.727, 5.757, 15.668], [1.438, 9.261, 14.812], [8.591, 6.372, 16.418], [5.732, 5.594, 13.222], [5.447, 6.123, 17.38], [6.136, 7.769, 17.814], [7.56, 2.601, 11.523], [4.731, 7.532, 15.222], [0.087, 0.112, 14.304], [3.266, 3.397, 13.526], [8.038, 4.406, 17.963], [0.054, 3.807, 13.806], [9.75, 6.65, 15.083], [4.301, 1.951, 13.666], [7.507, 2.411, 16.724], [5.32, 9.445, 17.425], [2.052, 9.729, 16.531], [0.473, 5.948, 17.589], [2.666, 7.764, 18.476], [4.702, 7.438, 10.849]]}, "structure_after_r2SCAN": {"cell_angstrom": [10.5, 10.5, 28.0], "elements": "O O O O Si O Si O O O O O Si O O Si Si Si O Si Si O O O Si O Si O O Si O O O Si O O O O O Si Si O O Si O O O O O Si Si O O O O O O Si Si O Si O O O Si Si O O Si O O Si O Hf Hf O O O O O O O O O O O O Hf O O Hf Hf O O O Hf Hf O O Hf O Hf Hf O Hf Hf Hf Hf O O Hf O Hf O O O O O O O O O O Hf O O O O Hf Hf Hf Hf O O O O Hf O Hf O O Hf O O Ga Ga O Ga O Ga O O O Al O Ga Al O O O O O O Ga", "tags": "01001111001000010100011011110001001000001110110010001011111100011010110121211222221112211222122211121112112111222212111121112122211212222221211111111111111111111111", "positions_angstrom": [[7.958, 3.794, 7.45], [5.933, 8.386, 9.857], [5.118, 6.359, 5.15], [9.864, 5.05, 5.899], [2.893, 9.707, 9.344], [0.812, 2.87, 9.587], [3.626, 4.252, 10.652], [10.023, 4.62, 12.039], [9.252, 0.925, 7.601], [0.346, 1.408, 5.468], [6.796, 5.19, 11.746], [6.62, 9.999, 7.464], [1.799, 3.466, 8.412], [5.679, 4.941, 7.238], [5.818, 0.955, 5.29], [9.862, 6.21, 11.922], [1.825, 1.175, 6.146], [7.514, 1.017, 11.436], [1.164, 7.209, 6.356], [4.845, 2.131, 5.841], [5.746, 4.946, 5.606], [6.598, 3.851, 9.454], [4.941, 3.437, 11.225], [1.703, 10.051, 6.151], [0.898, 1.422, 10.276], [0.572, 9.408, 12.065], [5.336, 0.868, 13.477], [6.451, 5.217, 14.686], [5.318, 7.782, 7.479], [0.31, 5.913, 6.93], [3.46, 8.271, 5.804], [2.553, 3.819, 11.749], [8.858, 8.914, 8.63], [5.643, 9.071, 8.412], [2.878, 8.613, 10.665], [2.117, 8.838, 8.23], [7.311, 4.863, 5.141], [4.976, 3.59, 5.089], [1.847, 2.175, 7.434], [2.095, 8.552, 6.631], [9.629, 7.571, 9.235], [9.158, 6.833, 13.238], [7.716, 0.481, 9.905], [9.296, 1.217, 5.971], [2.64, 8.527, 13.468], [3.207, 3.771, 9.133], [4.357, 10.012, 8.73], [9.771, 6.56, 7.956], [9.099, 6.733, 10.534], [6.4, 3.652, 7.922], [5.002, 7.804, 5.879], [8.697, 2.614, 5.395], [0.511, 8.175, 9.808], [8.28, 0.032, 5.422], [10.24, 0.391, 9.833], [8.741, 0.437, 12.422], [0.942, 6.805, 11.894], [8.952, 0.031, 8.926], [6.513, 3.779, 11.033], [3.99, 5.824, 10.496], [6.719, 10.214, 5.826], [3.318, 1.574, 5.568], [5.481, 2.404, 7.351], [0.648, 1.515, 11.904], [10.364, 0.257, 12.599], [8.514, 4.124, 5.953], [2.26, 0.579, 9.903], [6.064, 8.851, 5.202], [4.238, 8.394, 13.76], [6.079, 0.597, 12.013], [1.253, 4.799, 7.663], [1.284, 8.212, 11.222], [6.208, 2.566, 20.7], [8.68, 9.708, 18.342], [7.673, 2.563, 22.093], [7.849, 10.297, 16.453], [8.873, 2.976, 14.192], [0.955, 6.066, 20.704], [0.956, 9.57, 20.7], [0.958, 2.569, 20.71], [8.931, 9.579, 20.502], [3.719, 7.82, 22.459], [1.662, 3.545, 14.34], [10.137, 4.933, 15.095], [7.669, 7.92, 18.196], [6.525, 4.311, 22.522], [3.682, 9.58, 20.504], [0.955, 0.815, 17.244], [2.0, 2.497, 16.849], [3.718, 4.318, 22.47], [5.095, 7.814, 20.994], [7.678, 6.063, 22.092], [9.897, 2.054, 16.593], [1.28, 7.818, 22.512], [8.934, 2.567, 20.511], [5.089, 0.816, 20.992], [7.989, 4.415, 15.627], [2.402, 0.658, 18.593], [10.225, 9.64, 17.054], [10.339, 0.819, 20.995], [4.723, 2.331, 16.811], [8.503, 1.193, 15.149], [3.696, 9.568, 18.399], [6.531, 7.814, 22.518], [3.741, 5.886, 18.394], [6.094, 0.947, 17.126], [7.678, 9.568, 22.089], [3.528, 2.608, 18.35], [10.136, 0.926, 18.86], [4.895, 0.812, 18.86], [2.428, 6.066, 22.089], [6.205, 9.565, 20.704], [2.426, 2.567, 22.098], [8.965, 4.318, 22.466], [4.896, 7.842, 18.943], [1.274, 0.816, 22.521], [10.005, 4.22, 18.885], [2.938, 5.588, 16.249], [2.34, 4.4, 18.352], [6.544, 1.115, 14.538], [8.965, 0.815, 22.467], [10.102, 7.895, 18.851], [4.799, 4.245, 18.912], [9.052, 6.041, 18.283], [6.522, 0.816, 22.518], [5.0, 7.456, 12.558], [3.716, 0.819, 22.466], [1.277, 4.32, 22.524], [10.343, 7.819, 20.99], [8.794, 2.609, 18.322], [0.883, 7.975, 17.254], [10.342, 4.315, 20.998], [0.491, 7.786, 15.203], [8.932, 6.069, 20.506], [8.97, 7.82, 22.46], [3.685, 6.064, 20.506], [2.427, 9.571, 22.088], [3.683, 2.571, 20.512], [5.09, 4.312, 20.997], [7.532, 0.971, 18.638], [6.206, 6.062, 20.707], [1.4, 4.387, 16.454], [4.766, 9.892, 13.806], [4.13, 4.909, 13.774], [4.605, 5.76, 15.436], [1.429, 9.267, 14.617], [8.479, 6.426, 16.151], [5.671, 5.656, 13.048], [5.358, 6.156, 17.097], [6.027, 7.845, 17.418], [7.55, 2.63, 11.503], [4.669, 7.564, 15.041], [0.08, 0.167, 14.223], [3.174, 3.428, 13.357], [7.898, 4.47, 17.673], [-0.028, 3.802, 13.586], [9.685, 6.679, 14.886], [4.166, 1.965, 13.492], [7.5, 2.471, 16.437], [5.24, 9.53, 17.017], [2.099, 9.738, 16.307], [0.352, 6.035, 17.281], [2.557, 7.818, 18.24], [4.67, 7.444, 10.737]]}, "run_times": ["melt and quench of 2 cells with the learned potential PET-MAD, 64 runs (164 atoms): 2,758 to 4,999 s each on 4 vCPUs (AMD EPYC, Intel Xeon).", "r²SCAN relaxation, 128 runs (164 atoms): 114 to 558 s each on 16 vCPUs (AMD EPYC, Intel Xeon).", "HSE06 single point, 4 runs (164 atoms): 427 to 525 s each on 16 vCPUs (AMD EPYC)."]}